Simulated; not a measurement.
{"formula": "C12H10Br3N3O2", "space_group": "P-1", "property": "band gap", "method": {"name": "HSE06, without phonons or spin–orbit coupling, but for the values that name the coupling", "program": "dft", "known_error": ""}, "notes": ["HSE06's band edges were sought on its k-mesh, at points where the ground state's bands lie at or near their edges, and where its own levels pointed to a narrower gap. So a place that symmetry doesn't fix is usually taken from those bands, and is only rough.", "Coordinates of k are in the reciprocal axes of the conventional cell."], "values": {"band_gap_eV": 1.95, "gap_type": "indirect", "valence_top_at": "zone-boundary point k = (0.5, 0.5, 0.5)", "conduction_bottom_at": "Γ", "least_direct_gap_eV": 2.02, "least_direct_gap_at": "near k = (0.38, 0.52, −0.23)", "band_gap_with_spin_orbit_eV": 1.95}, "structure": {"cell": {"a": 7.275, "b": 9.707, "c": 10.575, "alpha": 88.63, "beta": 74.32, "gamma": 71.86}, "sites": [["C", "2i", 0.1063, 0.2345, 0.4699], ["C", "2i", 0.1067, 0.1752, 0.3533], ["C", "2i", 0.1855, 0.3475, 0.4696], ["C", "2i", 0.2119, 0.1495, 0.1144], ["C", "2i", 0.2204, 0.2338, 0.0044], ["C", "2i", 0.2364, 0.3484, 0.2358], ["C", "2i", 0.2366, 0.0005, 0.0972], ["C", "2i", 0.2349, 0.1735, 0.8824], ["C", "2i", 0.2409, 0.4085, 0.3516], ["C", "2i", 0.2559, 0.029, 0.8678], ["C", "2i", 0.2554, 0.4323, 0.1176], ["C", "2i", 0.2608, 0.9359, 0.973], ["H", "2i", 0.0387, 0.0924, 0.3496], ["H", "2i", 0.0391, 0.193, 0.5605], ["H", "2i", 0.1919, 0.3936, 0.5602], ["H", "2i", 0.2375, 0.4299, 0.9287], ["H", "2i", 0.2412, 0.2404, 0.7989], ["H", "2i", 0.2836, 0.5063, 0.345], ["H", "2i", 0.2821, 0.7261, 0.0273], ["H", "2i", 0.2887, 0.7537, 0.8664], ["H", "2i", 0.3323, 0.6706, 0.5441], ["H", "2i", 0.4755, 0.6523, 0.4052], ["O", "2i", 0.2795, 0.5516, 0.1203], ["O", "2i", 0.3617, 0.7234, 0.4656], ["N", "2i", 0.1888, 0.2219, 0.2356], ["N", "2i", 0.2276, 0.3732, 0.0127], ["N", "2i", 0.3005, 0.7913, 0.9515], ["Br", "2i", 0.2702, 0.5378, 0.7342], ["Br", "2i", 0.2739, 0.8679, 0.23], ["Br", "2i", 0.3098, 0.9458, 0.6961]], "relaxed_in": "r²SCAN+rVV10", "starting_structure": "a measured one from the Crystallography Open Database"}, "ground_state": {"method": "r²SCAN+rVV10", "program": "dft", "energy_above_hull_meV_per_atom": 262, "band_gap_eV": 1.37, "magnetic_order": "none"}, "notes_on_the_results": {"notes": ["Spin–orbit coupling doesn't change the gap in r²SCAN on this structure, and so is taken not to change HSE06's.", "The remaining notes are on the crystal's structure and ground state.", "Its volume ends 5% smaller than in the measured structure from which it began. The calculation leaves out thermal and zero-point expansion."]}, "run_times": {"this_property": ["HSE06 single point with band energies (60 atoms, 18 k-points, bands at 7 k-points): 54 s on 32 vCPUs (Intel Xeon).", "r²SCAN single point, 2 runs (60 atoms): 16 s (18 k-points) and 31 s (60 k-points) on 16 vCPUs (Intel Xeon).", "r²SCAN single point with band energies, 3 runs (60 atoms, 18 k-points): from 26 s (bands at 15 k-points) to 68 s (bands at 52 k-points) on 16 vCPUs (Intel Xeon), summing to 2.4 min.", "r²SCAN+SOC single point with band energies (60 atoms, 18 k-points, with a search for the band edges over many further k-points): 50 s on 16 vCPUs (Intel Xeon).", "Together these used 93 vCPU-minutes.", "Of these, the runs added for a study of the band edges with spin–orbit coupling (methods run: r²SCAN, r²SCAN+SOC) used 64 vCPU-minutes.", "A calculation may also rest on runs that weren't added for it."]}}